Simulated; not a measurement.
{"formula": "RbLiTiCl6", "space_group": "P312", "property": "band gap", "method": {"name": "HSE06, without phonons or spin–orbit coupling, but for the values that name the coupling", "program": "dft", "known_error": "We have no test on such crystals, and in our tests on other compounds of early transition metals HSE06 was usually wider than the measured gap, mostly an edge of absorption, by 0.4 to 1.0 eV."}, "notes": ["HSE06's band edges were sought on its k-mesh, at points where the ground state's bands lie at or near their edges, and where its own levels pointed to a narrower gap. So a place that symmetry doesn't fix is usually taken from those bands, and is only rough.", "Coordinates of k are in the reciprocal axes of the conventional cell."], "structure": {"cell": {"a": 6.344, "c": 7.193}, "sites": [["Rb", "1a", 0, 0, 0], ["Li", "1d", "1/3", "2/3", 0.5], ["Ti", "1f", "2/3", "1/3", 0.5], ["Cl", "6l", 0.3778, 0.0203, 0.6893]], "relaxed_in": "r²SCAN+rVV10", "starting_structure": "a calculated one from the Alexandria database"}, "values": {"band_gap_eV": 3.68, "gap_type": "indirect, but nearly direct", "valence_top_at": "near k = (0.33, 0.33, 0.39)", "conduction_bottom_at": "Γ", "least_direct_gap_eV": 3.7, "least_direct_gap_at": "M", "band_gap_with_spin_orbit_eV": 3.67}, "ground_state": {"method": "r²SCAN+rVV10", "program": "dft", "energy_above_hull_meV_per_atom": 46, "band_gap_eV": 2.61, "magnetic_order": "none"}, "notes_on_the_results": {"notes": ["The gap with spin–orbit coupling is HSE06's, less the 0.01 eV that the coupling takes from the gap in r²SCAN on this structure."]}, "run_times": {"this_property": ["HSE06 single point with band energies (9 atoms, 4×4×4 k-mesh, bands at 2 k-points): 35 s on 16 vCPUs (Intel Xeon).", "r²SCAN single point, 2 runs (9 atoms): 8 s (4×4×4 k-mesh) and 18 s (192 k-points) on 4 vCPUs (Intel Xeon).", "r²SCAN single point with band energies, 3 runs (9 atoms, 4×4×4 k-mesh): from 5 s (bands at 12 k-points) to 17 s (bands at 55 k-points) on 4 vCPUs, summing to 30 s.", "r²SCAN+SOC single point with band energies (9 atoms, 4×4×4 k-mesh, with a search for the band edges over many further k-points): 19 s on 16 vCPUs (Intel Xeon).", "Together these used 18 vCPU-minutes.", "Of these, the runs added for a study of the band edges with spin–orbit coupling (methods run: r²SCAN, r²SCAN+SOC) used 8.8 vCPU-minutes.", "A calculation may also rest on runs that weren't added for it."]}}